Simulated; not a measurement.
{"formula": "NiCrN2", "space_group": "I-42d", "property": "magnetocrystalline anisotropy and orbital moments", "method": {"name": "r²SCAN with spin–orbit coupling, in the projected form, by second variation, summed by tetrahedra, without the spins' canting", "program": "dft", "known_error": "On 20 ferromagnetic metals in our tests, given their measured structures and orders, it had the measured easy direction for 16 and the anisotropy constant within a factor of two for 10, but another order can reverse its sign. r²SCAN has no unique form for spins that can tilt. On 60 random magnets with small cells, in the DFT code but with smearing, older PAW data and coarser k-meshes, the spin–orbit part in its multicollinear form, which we trust less, differed from the projected form's by a median of 21%, and had the other sign for 6."}, "notes": ["The anisotropy is for 0 K, and includes the dipolar energy. We haven't tested the orbital moments against measurements.", "The remaining notes are on the crystal's structure and ground state.", "r²SCAN can give a metal moments that are too large, or that the real one lacks, and can choose the wrong order."], "values": {"anisotropy_constant_MJ_per_m3": -0.4, "anisotropy_energy_meV_per_magnetic_atom": -0.051, "easy_plane_at_right_angles_to": "c", "direction_is_clear_of_the_k_point_error": true, "orbital_moments_μB": {"spins along c": {"Ni": 0.064, "Cr": -0.013}, "spins along a": {"Ni": 0.064, "Cr": -0.011}}}, "structure": {"cell": {"a": 4.354, "c": 8.671}, "sites": [["Ni", "4a", 0, 0, 0], ["Cr", "4b", 0, 0, 0.5], ["N", "8d", 0.2715, 0.25, 0.125]], "relaxed_in": "r²SCAN", "starting_structure": "a calculated one from the Alexandria database"}, "ground_state": {"method": "r²SCAN", "program": "dft", "energy_above_hull_meV_per_atom": 106, "magnetic_order": "ferrimagnetic"}, "notes_on_the_results": {"notes": ["In the calculated order, spins are opposed in all of the Cr–Ni pairs at 3.08 Å and in all at 4.34 Å. The real crystal's pattern can be another.", "Spin–orbit coupling is added to the collinear state by second variation. In r²SCAN the spin moments within atomic spheres are Ni 1.23, Cr −1.42, N 0.23 μB. The magnetic atoms are taken to be those of Ni and Cr.", "The spins lie in the plane at right angles to c. Along c they cost 0.051 meV per magnetic atom more, so K = −0.40 MJ/m³, to within about 0.03 from the k-points and how they are summed.", "In meV per magnetic atom, the energy along a less that along c is made of −0.060 from spin–orbit coupling in second variation with smearing, +0.003 from removing the smearing and +0.006 from the dipolar fields between the atoms (without a sample's shape). Half the change in each element's spin–orbit energy is Ni −0.052, Cr −0.009, N +0.001. That splits what two elements cause together equally between them, and would add up to the first part if second order were exact.", "Orbital moments are means over a site's atoms, projected on orthogonalised (Löwdin) atomic orbitals, in second variation, and positive where parallel to the atom's spin.", "The dipolar part is summed over the spin density of the run without spin–orbit coupling. It leaves out each atom's field on itself, taking an atom to be all the points that lie nearest to it. With touching spheres as the atoms, it would be +0.005 meV per magnetic atom, in place of +0.006.", "In its projected form, r²SCAN sees the spin density only along the direction that is being tested, so a tilt of the spins away from that direction has no exchange field. Symmetry lets the spins cant when they lie along some of these directions. The projected form leaves out the energy of that canting, which can exceed the whole anisotropy, and reverse its sign.", "The finest k-mesh has 11,664 points. The directions' energies are summed on it by tetrahedra, which have no smearing but converge more slowly with the k-mesh. The density, the spin and orbital moments and the elements' shares have a Gaussian smearing of 0.1 eV. The PAW data and the cutoff, of 561 eV, are the defaults of the DFT code."]}, "run_times": {"this_property": ["r²SCAN single point (8 atoms, 432 k-points, spin-polarised): 29 s on 4 vCPUs (Intel Xeon).", "NumPy and SciPy, dipolar sum over the spin density: 6 s on 4 vCPUs (Intel Xeon).", "r²SCAN single point with force-theorem magnetic anisotropy, continued from the converged state, 2 runs (8 atoms, 432 k-points, spin-polarised): 4.7 min (3,456-point k-mesh for the non-self-consistent bands) and 9.3 min (11,664-point k-mesh for the non-self-consistent bands) on 4 vCPUs (Intel Xeon).", "Together these used 58 vCPU-minutes."]}}